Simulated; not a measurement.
{"formula": "La3Pd4Zn4", "space_group": "Immm", "property": "pair of antisites", "of": {"defect": "Pd and Zn on each other's sites", "charge": 0}, "method": {"name": "r²SCAN supercell, relaxed in a fixed cell", "program": "dft", "known_error": "It wasn't checked against measurement; in our tests larger cells changed it by up to 0.52 eV, and may change it by more where the two atoms aren't neighbours or leave their sites."}, "notes": ["Two nearby atoms of unlike elements, from among La, Pd and Zn, were exchanged in a supercell of 55 atoms that repeats every 10.3 Å, and all atoms were relaxed in the fixed cell.", "An element's sites are numbered in the order in which the structure lists them."], "values": {"energy_to_exchange_two_nearby_atoms_eV": 0.65}, "structure": {"cell": {"a": 4.198, "b": 7.426, "c": 14.443}, "sites": [["La", "2a", 0, 0, 0], ["La", "4j", 0.5, 0, 0.3697], ["Pd", "4h", 0, 0.1981, 0.5], ["Pd", "4i", 0, 0, 0.2162], ["Zn", "8l", 0, 0.3103, 0.3272]], "relaxed_in": "r²SCAN", "starting_structure": "a calculated one from the Materials Project"}, "ground_state": {"method": "r²SCAN", "program": "dft", "energy_above_hull_meV_per_atom": 0, "magnetic_order": "none"}, "notes_on_the_results": {"notes": ["The cheapest pair that stays exchanged is Pd2–Zn (2.60 Å), whose exchange takes 0.65 eV.", "The mean distance to the atoms that were nearest to each site goes from 2.67 to 2.66 Å with Zn on Pd2's site (5 Zn and 1 Pd, which end at 2.55 to 2.91 Å) and from 2.69 to 2.76 Å with Pd on Zn's site (3 Pd and 2 Zn, which end at 2.55 to 2.91 Å).", "One Zn lies 6.4 Å away, about as far as the supercell reaches, yet its bond to one Zn, which is 6.2 Å from the defect, goes from 2.82 to 2.93 Å. So the distortion may be that of the defect and its copies together, and a lone one's may differ. A learned potential (PET-OMat) gave DFT its first guesses, and found no other low minimum by pushing the atoms around this pair, leaving aside any in which it goes back. Also relaxed: Pd1–Zn (2.63 Å), 0.03 eV higher; Pd2–Zn (2.81 Å), 0.05 eV higher; La2–Pd1 (5.79 Å), 2.23 eV higher; La2–Pd1 (6.59 Å), 2.55 eV higher; La1–Pd2 (5.23 Å), 3.31 eV higher; La1–Pd2 (5.92 Å), 3.51 eV higher. Part of that comparison is only on the relaxation's coarser k-points. La2–Pd2 (3.05 Å), La1–Pd1 (3.07 Å), La2–Pd1 (3.18 Å), La1–Pd2 (3.12 Å) and La2–Pd2 (3.92 Å) don't count, since on relaxing one of the two atoms goes back to its own site. Further pairs were relaxed only with that potential, which puts La2–Zn (3.17 Å), La1–Zn (3.55 Å) and La1–Pd1 (5.59 Å) higher, though it can misrank them."]}, "run_times": {"this_property": ["The learned potential PET-OMat, relaxations of a supercell with an antisite pair, 2 runs (55 atoms): 37 s (9 defect positions) and 2.3 min (6 defect positions) on 16 vCPUs.", "r²SCAN relaxation in a fixed cell, 14 runs (55 atoms, 18 k-points): from 51 s (5 steps) to 6.8 min (12 steps) on 16 vCPUs, summing to 46 min.", "r²SCAN single point, 28 runs (55 atoms): from 59 s (18 k-points, spin-polarised) to 11 min (147 k-points) on 16 vCPUs, summing to 94 min.", "r²SCAN single point, 2 runs (11 atoms): 10 s (90 k-points) and 2.6 min (735 k-points) on 4 vCPUs (AMD EPYC 9R45).", "Together these used 38 vCPU-hours.", "Its runs, timed or not, include those on the perfect crystal."]}}